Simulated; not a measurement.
{"formula": "Be2GeSiAs4", "space_group": "I-4", "property": "surface energy and band edges", "of": {"face": "(0 0 1)", "terminations": ["half a plane of As, with BeSi at 1.32 Å beneath it as cut", "half a plane of As, with BeGe at 1.37 Å beneath it as cut"]}, "method": {"name": "r²SCAN on a slab, with HSE06 for the band edges that are marked so", "program": "dft", "known_error": "In our tests on ten faces, ionisation energies were on average 0.4 eV off in HSE06 and 0.8 in r²SCAN, and up to 1.1 and 1.7 too low (MgO), and seven faces' affinities 0.3 and 0.4 eV off on average, and up to 0.9 and 1.2; the surface energy is untested."}, "notes": ["The band edges are the crystal's own, and leave out the face's states in the gap, which either side may hold.", "The cut leaves half of one plane on each side, and a face that ends in a whole plane can have very different values.", "The cut breaks 6.9 Be–As (2.25 to 2.26 Å), 3.5 Ge–As (2.43 Å) and 3.5 Si–As (2.37 Å) bonds per nm², for the two new faces together.", "The slab's two sides differ, so its energy and stress are their means, and any pair of numbers is in the order of the terminations.", "The slab is bare and stoichiometric. A learned potential (PET-OMat) chose its cut and starting positions, from which r²SCAN relaxed it, with its middle held. A reconstruction may have been missed."], "caution": "Some of these results are doubtful; see the notes after them.", "values": {"mean_surface_energy_J_per_m2": 1.17, "ionisation_energy_eV": [5.52, 5.39], "electron_affinity_eV": [4.65, 4.52], "ionisation_energy_hse06_eV": [5.72, 5.58], "electron_affinity_hse06_eV": [4.46, 4.32], "empty_surface_states_below_conduction_bottom_eV": 0.33, "mean_tensile_surface_stress_averaged_over_directions_N_per_m": 0.9, "outer_atoms_move_out_from_slab_middle_A": [{"As": 0.06}, {"As": 0.06}]}, "structure": {"cell": {"a": 5.367, "c": 10.745}, "sites": [["Be", "2a", 0, 0, 0], ["Be", "2c", 0, 0.5, 0.25], ["Ge", "2b", 0, 0, 0.5], ["Si", "2d", 0, 0.5, 0.75], ["As", "8g", 0.2274, 0.2441, 0.1273]], "relaxed_in": "r²SCAN", "starting_structure": "a calculated one from the Open Quantum Materials Database", "slab": {"atoms": 64, "thickness_A": 21.5, "surface_cell": {"a": 5.37, "b": 10.73, "gamma": 90.0}}}, "ground_state": {"method": "r²SCAN", "program": "dft", "energy_above_hull_meV_per_atom": 0, "magnetic_order": "none"}, "notes_on_the_results": {"notes": ["Relaxing forms new As–As bonds of 2.51 Å.", "Another cut of this face, which the learned potential puts about as low or lower, wasn't calculated to the end or failed a check.", "The remaining notes are on the crystal's structure and ground state.", "At its size, the gap in r²SCAN is typically 20 to 40% too narrow, by our tests, and can be under half the real one."]}, "run_times": {"this_property": ["The learned potential PET-OMat, first guess at the structure, which DFT may not use (8 atoms): 8 s on 4 vCPUs (AMD EPYC).", "The learned potential PET-OMat, screening and relaxations of candidate slabs, 4 runs (at most 128 atoms): from 43 s (1 face) to 5.0 min (14 faces) on 16 vCPUs, summing to 8.1 min.", "r²SCAN single point, 23 runs: from 17 s (16 atoms, 126 k-points) to 6.2 min (80 atoms, 54 k-points, cell with vacuum) on 16 vCPUs (AMD EPYC), summing to 30 min.", "r²SCAN single point, 5 runs: from 19 s (8 atoms, 225 k-points) to 48 s (16 atoms, 112 k-points) on 4 vCPUs (AMD EPYC), summing to 2.5 min.", "r²SCAN relaxation in a fixed cell, 4 runs (cell with vacuum): from 30 s (24 atoms, 16 k-points, 6 steps) to 2.0 min (64 atoms, 15 k-points, 5 steps) on 16 vCPUs (AMD EPYC), summing to 4.6 min.", "r²SCAN single point with band energies, 2 runs (cell with vacuum): 60 s (40 atoms, 25 k-points, bands at 20 k-points) and 2.9 min (64 atoms, 18 k-points, bands at 22 k-points) on 16 vCPUs (AMD EPYC).", "r²SCAN single point with band energies, 2 runs (8 atoms, bands at 1 k-point): 9 s (5×5×5 k-mesh) and 10 s (128 k-points) on 4 vCPUs (AMD EPYC).", "HSE06 single point with band energies (8 atoms, 5×5×5 k-mesh, bands at 2 k-points): 33 s on 16 vCPUs (AMD EPYC).", "HSE06 single point, 2 runs (cell with vacuum): 6.6 min (24 atoms, 9 k-points) and 21 min (48 atoms, 6 k-points) on 16 vCPUs (AMD EPYC).", "Together these used 20 vCPU-hours.", "These runs were for 6 cuts of its faces together."]}}